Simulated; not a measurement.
{"formula": "Zr6Pd7Al16", "space_group": "Fm-3m", "property": "phonon-limited electrical resistivity", "method": {"name": "Harmonic phonons and their coupling to the electrons by linear response in r²SCAN, without spin–orbit coupling, and then the Boltzmann equation, whose result our own script scales to the converged plasma energy", "program": "dft", "known_error": "In our tests it gave 0.35 to 1.6 times the measured resistivities of 37 compounds, and typically 0.85 times."}, "notes": ["The mesh of phonons stands for a supercell 12 Å wide. The electrons' smearing of 0.4 eV, with which the phonons were calculated, can hide a weak charge-density wave. For the sums over the Fermi surface, the phonons and their coupling were interpolated onto a much denser mesh.", "In our tests on 20 superconductors, λ in r²SCAN was typically 1.5 times the value inferred from experiment."], "caution": "Some of these results are doubtful; see the notes after them.", "values": {"resistivity_300K_microohm_cm": 49, "resistivity_rise_300K_percent_per_K": 0.36, "resistivity_77K_microohm_cm": 8.4, "resistivity_of_8nm_wire_along_best_of_three_axes_300K_microohm_cm": null, "current_weighted_mean_free_path_300K_nm": 8.8, "drude_lifetime_300K_fs": 14, "electronic_thermal_conductivity_by_wiedemann_franz_300K_W_per_m_K": 15, "plasma_energy_eV": 2.7, "root_mean_square_fermi_speed_1e6_m_per_s": 0.45, "states_of_both_spins_at_fermi_level_per_eV_per_atom": 0.23, "electron_phonon_coupling_lambda": 0.33, "transport_electron_phonon_coupling": 0.31, "phonon_energy_below_which_half_of_the_transport_coupling_lies_meV": 13, "phonon_energy_below_which_half_of_the_resistivity_at_77K_lies_meV": 9.5}, "structure": {"cell": {"a": 12.369}, "sites": [["Zr", "24e", 0.3126, 0, 0], ["Pd", "4a", 0, 0, 0], ["Pd", "24d", 0, 0.25, 0.25], ["Al", "32f", 0.1203, 0.1203, 0.1203], ["Al", "32f", 0.3334, 0.3334, 0.3334]], "relaxed_in": "r²SCAN", "starting_structure": "a calculated one from the Materials Project"}, "ground_state": {"method": "r²SCAN", "program": "dft", "energy_above_hull_meV_per_atom": 0, "magnetic_order": "none"}, "notes_on_the_results": {"notes": ["The density of states is averaged over much less than 0.1 eV, and a mean over that range differs from it.", "In μΩ cm, the resistivity is 1207 times the transport coupling, λ_tr, over the square of the plasma energy in eV, times 0.95 for how fully 300 K excites the phonons, and times 1.01 for the rest: the current favours the states that scatter least, and the bands change within kT of the Fermi level. The rise with temperature and the value at 77 K are by Ziman's formula, which at 77 K lay 10 to 80% above the full Boltzmann equation in our tests.", "A square wire 8 nm wide along an edge of the cubic cell would have 97.7 μΩ cm, if its walls scatter every electron diffusely. That isn't converged, so it isn't among the values.", "The mean free path isn't scaled to the converged plasma energy, and its convergence with the mesh for the Fermi surface wasn't checked. With an eighth of the points on the mesh for the Fermi surface, the resistivity comes out 12% lower, and the wire's differs by 34%. That is usually mostly the coarser mesh's own error, and no error bar. The full mesh's density of states is within 3% of the converged one. The phonons' own mesh wasn't refined. At q = (0.5, 0.5, 0.5) in the reciprocal axes of the cell that is given, where a distortion would double the primitive cell, the phonons are merely interpolated, so an instability there could be missed."]}, "run_times": {"this_property": ["r²SCAN single point (29 atoms, 3×3×3 k-mesh): 9 s on 4 vCPUs (AMD EPYC).", "r²SCAN single point (29 atoms, 6×6×6 k-mesh): 14 s on 16 vCPUs (AMD EPYC).", "r²SCAN relaxation (29 atoms, 5×5×5 k-mesh, 2 steps): 7 s on 16 vCPUs (AMD EPYC).", "r²SCAN DFPT electron–phonon coupling with its ground state, Boltzmann resistivity and Eliashberg equations (29 atoms, 108 k-points, 4-point q-mesh, 2,048-point fine k- and q-mesh): 2.7 h on 60 vCPUs (AMD EPYC).", "Together these used 162 vCPU-hours."]}}